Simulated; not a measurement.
{"formula": "Na2CoU2(C2O4)6·4H2O", "space_group": "P-1", "property": "refractive index and optical absorption", "method": {"name": "r²SCAN+U by independent particles, moved to HSE06's gap, without excitons, local fields, phonons or spin–orbit coupling", "program": "dft", "known_error": "We have no test on magnets, and in our tests on 54 other crystals with direct gaps over 1.2 eV, it missed the refractive index measured below the gap by 3% on average."}, "notes": ["In a magnet one shift for all transitions is crude, and those within an ion's own shell, which colour many such crystals, are missing. With uranium, spin–orbit coupling could lower the edge by anything from almost nothing to about 1.2 eV, and no value from this spectrum is corrected for that. If p, d or f levels of uranium form a band edge, spin–orbit coupling mixes them, which can brighten a weak or forbidden transition, though not one that parity forbids, and can shrink the spread between polarisations. r²SCAN+U misplaces the f levels of uranium, so the transitions from or to them are unreliable.", "Spin–orbit coupling, which is left out, splits a partly filled f shell, and may change the gap and this spectrum markedly.", "The onsets share the error of HSE06's gap. We have no test on such magnets, and in our tests on four magnetic dioxides of actinides HSE06 missed the measured gap by 0.3 eV on average.", "Coordinates of k are in the reciprocal axes of the conventional cell.", "The remaining notes are on the crystal's structure and ground state.", "The ground state's moments on uranium are the spins alone, without the orbital moments that spin–orbit coupling brings. The real moments on uranium, and their order, may be quite different, or they may vanish.", "In our tests on oxides, the gap in r²SCAN with a U missed measured ones by 0.5 eV on average, and was about as often too wide as too narrow.", "With spin–orbit coupling a gap in r²SCAN+U is usually too narrow, so it needn't be nearer the real one than the gap without.", "r²SCAN+U can choose the wrong magnetic order, or give one to a crystal that really has none."], "caution": "The crystal's structure or ground state is in some doubt; see the notes after the results.", "values": {"refractive_index_at_long_wavelengths": 1.67, "electronic_permittivity": 2.8, "refractive_index_at_589_nm": 1.7, "refractive_index_at_589_nm_by_polarisation": {"at 29° from b": 1.66, "at 47° from a": 1.69, "at 28° from c": 1.75}, "birefringence_at_long_wavelengths": 0.075, "birefringence_at_589_nm": 0.084, "abbe_number": 34, "onset_of_direct_absorption_at_1_per_μm_eV": 3.35, "onset_above_band_gap_eV": 0.1, "onset_of_direct_absorption_at_10_per_μm_eV": 5.47, "direct_absorption_at_589_nm_per_μm": 0, "efficiency_of_an_ideal_solar_cell_0.5_μm_thick_by_direct_absorption_percent": 1.0}, "structure": {"cell": {"a": 6.458, "b": 7.827, "c": 12.785, "alpha": 76.56, "beta": 85.22, "gamma": 68.55}, "sites": [["Na", "2i", 0.2537, 0.8292, 0.2876], ["Co", "1a", 0, 0, 0], ["U", "2i", 0.2644, 0.3327, 0.3029], ["H", "2i", 0.1484, 0.1998, 0.8294], ["H", "2i", 0.2523, 0.989, 0.8186], ["H", "2i", 0.3205, 0.0512, 0.097], ["H", "2i", 0.4188, 0.8456, 0.0754], ["C", "2i", 0.0253, 0.5905, 0.4787], ["C", "2i", 0.1885, 0.7591, 0.7272], ["C", "2i", 0.1963, 0.589, 0.0597], ["C", "2i", 0.282, 0.5528, 0.7197], ["C", "2i", 0.3079, 0.3869, 0.0414], ["C", "2i", 0.4724, 0.9306, 0.4751], ["O", "2i", 0.0188, 0.1629, 0.2709], ["O", "2i", 0.0443, 0.2847, 0.4682], ["O", "2i", 0.1349, 0.5977, 0.3927], ["O", "2i", 0.1346, 0.7237, 0.9814], ["O", "2i", 0.1449, 0.4732, 0.7228], ["O", "2i", 0.1996, 0.071, 0.8702], ["O", "2i", 0.1757, 0.5992, 0.1577], ["O", "2i", 0.2848, 0.9391, 0.099], ["O", "2i", 0.3277, 0.2605, 0.1284], ["O", "2i", 0.3283, 0.8343, 0.7319], ["O", "2i", 0.3683, 0.3593, 0.9513], ["O", "2i", 0.3875, 0.9947, 0.3822], ["O", "2i", 0.4861, 0.2324, 0.4708], ["O", "2i", 0.4892, 0.4806, 0.7114]], "relaxed_in": "r²SCAN+U (U = 2.3 eV on Co and 1 eV on uranium)", "starting_structure": "a measured one from the Crystallography Open Database"}, "ground_state": {"method": "r²SCAN+U", "program": "dft", "energy_above_hull_meV_per_atom": 46, "magnetic_order": "ferromagnetic", "kind_of_order_is_decided_in_this_method": false}, "notes_on_the_results": {"notes": ["Every transition is moved up by 1.48 eV, which makes the least direct gap 3.25 eV, as in HSE06. That is also its band gap.", "The transition across r²SCAN+U's least direct gap, at the zone-boundary point k = (0.5, 0.5, 0.5), is forbidden or nearly so: its Kane energy 2|p|²/m is under 0.01 eV. No transition at that point up to 3.0 eV higher has a mean Kane energy of 1 eV.", "Some polarisation reaches 1 per μm at 3.32 eV, and each has done so by 4.11 eV. But they don't all reach it at once until 4.57 eV.", "Up to 10 eV, the mean ε₂, smoothed by 0.1 eV, has peaks of 0.50 at 5.0 eV, 2.2 at 6.7 eV and 2.9 at 9.8 eV.", "The remaining notes are on the crystal's structure and ground state.", "The magnetic order is undecided, since the lowest states are too close to rank with confidence.", "The gap depends on the order: in r²SCAN+U and on the same k-points, another state, with opposed spins and no net moment, has a gap that is 0.09 eV wider.", "The ground state's band edges weren't searched for again with spin–orbit coupling, so its gap with that may be too wide."]}, "run_times": {"this_property": ["HSE06 single point with band energies, 2 runs (53 atoms, 18 k-points, bands at 6 k-points, spin-polarised): 20 to 23 min each on 32 vCPUs (AMD EPYC).", "PBEsol+U single point, 2 runs (53 atoms, 6 k-points, spin-polarised): 42 s to 5.5 min each on 4 vCPUs (AMD EPYC).", "PBEsol+U search for the lowest filling of the orbitals (53 atoms, 6 k-points, spin-polarised, light settings): 7.1 min on 4 vCPUs (AMD EPYC).", "r²SCAN+U single point with independent-particle optics, 2 runs (53 atoms, 90 k-points, spin-polarised): 8.1 min (1 k-point for the optics, 100 empty bands) and 55 min (165 empty bands, k·p interpolation between the k-points) on 16 vCPUs (AMD EPYC).", "Together these used 40 vCPU-hours."]}}